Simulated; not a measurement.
{"guest": "Ru", "face": "RuAl(100)", "about": "Ru in place of Al, from the face inwards. That bears on whether it gathers at the face of a growing film of RuAl, or is buried in it. The face was cut from the crystal with a = 2.99 Å, with Al outermost.", "method": "Plane-wave PAW DFT in VASP 6.6.1, with its usual datasets at 450 eV. rev-vdW-DF2 made the structures, from the proposals of the learned potential PET-MAD. RPBE, BEEF-vdW and r²SCAN+rVV10 are single points on those, with all lengths scaled to each one's own lattice. The face is an ideal one, in a small cell with no other defect, and energies are electronic unless they say otherwise. The slab is Al40Ru32, 11.8 Å thick with its lowest 24 atoms held, in a cell of 0.72 nm² by 25.5 Å. Its k-mesh is 3×3 for structures and 4×4 shifted for energies, which are extrapolated from a Gaussian smearing of 0.2 eV, and have a dipole correction. The slab's runs have no spin, and each state was tested for a magnet from one start in rev-vdW-DF2. Against rev-vdW-DF2's, lengths are +1.0% in RPBE, +0.6% in BEEF-vdW, -0.4% in r²SCAN+rVV10. The guest is counted from solid Ru, and the atom that it replaces from solid Al, which needn't be in equilibrium with this compound.", "search": "One Al atom was replaced in each of 3 of its planes. At each site, PET-MAD relaxed 32 starts up to 1.5 Å off the site, and DFT the lowest one or two that stayed within 2.4 Å of it and left the other atoms on theirs. Any structure in which whole planes of the film had slid was set aside, even if lower, since these values are for the unfaulted film. The guest may be lower between the atoms, on top of the face, or where a neighbour has filled the site, none of which is sought here, and nor is any barrier.", "known_errors": ["Our check against measurements, mostly quoted ones, had only lone atoms in pure metals, with no halogen and only two on a lattice site. It added the interstitials' zero-point energies. For the deepest H's energy against the enthalpy of solution in the bulk, in 14 cases (H), rev-vdW-DF2 was off by a mean 0.11 eV (24% of their mean size), and by 21% in the changes between them, which met our mark. The first figure is 42% in RPBE, 52% in BEEF-vdW and 23% in r²SCAN+rVV10. For the face's state against the deepest, beside the enthalpy of segregation, in 15 cases (C, S, Si and H), rev-vdW-DF2 was off by a mean 0.29 eV (23% of their mean size), and by 56% in the changes between them, which missed our mark. The first figure is 25% in RPBE, 25% in BEEF-vdW and 30% in r²SCAN+rVV10. Those on a lattice site were off by 0.70 eV (50%) and 0.75 eV (79%), against measurements that we had marked beforehand as weak.", "In random samples, the differences between a case's states and tops moved by a mean 0.01 eV (1% of their mean size) and at most 0.10 eV, in 174 cases, with two more k-points each way in rev-vdW-DF2. Lone atoms' formation energies then moved by a mean 0.01 eV (1% of their mean size) and at most 0.14 eV, in 171 cases. The Bader charges' grid wasn't tested.", "Our DFT code, a second code with its own datasets, differed on the energies between states and tops by a mean 0.02 eV (1% of their mean size) and at most 0.14 eV, in 122 cases, and in r²SCAN+rVV10 by a mean 0.02 eV (1% of their mean size) and at most 0.15 eV, in 122 cases. It didn't repeat the formation energies.", "On lattice sites, a larger slab moved those differences in rev-vdW-DF2 by a mean 0.11 eV (13% of their mean size) and at most 0.53 eV, in 18 cases, and the formation energies by a mean 0.09 eV (5% of their mean size) and at most 0.59 eV, in 20 cases.", "Between the atoms, a larger slab moved those differences in rev-vdW-DF2 by a mean 0.08 eV (4% of their mean size) and at most 0.37 eV, in 9 cases, and the formation energies by a mean 0.05 eV (4% of their mean size) and at most 0.20 eV, in 9 cases.", "With three times the starts, on the same potential, 1 of 119 states and 1 of 15 tops were new or over 0.05 eV lower."], "sites": [{"site_under_the_outermost_atoms_Å": 0.0, "the_guest_lies": "in the site", "formation_energy_eV": {"rev-vdW-DF2": 2.78, "RPBE": 2.62, "BEEF-vdW": 2.61, "r²SCAN+rVV10": 3.09, "range": "0.48 eV, 17% of their mean size", "signs": "agree"}, "energy_over_that_at_5.8_Å_eV": {"rev-vdW-DF2": 0.5, "RPBE": 0.42, "BEEF-vdW": 0.32, "r²SCAN+rVV10": 0.67, "range": "0.35 eV, 73% of their mean size", "signs": "agree"}, "in_rev-vdW-DF2": {"move_off_the_site_Å": 0.17, "height_over_the_clean_face's_outermost_atoms_Å": 0.17, "nearest_neighbours_Å": {"Ru": [2.56, 2.56, 2.56, 2.56], "Al": [2.9, 2.91, 2.91, 2.91, 3.01]}, "bader_charge_e": -0.35, "largest_move_of_a_film_atom_Å": 0.12, "it_and_its_neighbours_Å": "Ru 0.00 0.00 0.17; Ru 2.09 0.00 -1.31; Ru 0.00 2.09 -1.31; Ru 0.00 -2.09 -1.31; Ru -2.09 0.00 -1.31; Al 2.05 2.05 0.08; Al -2.05 2.05 0.08; Al 2.05 -2.06 0.08; Al -2.06 -2.06 0.08; Al 0.00 0.00 -2.84"}}, {"site_under_the_outermost_atoms_Å": 2.8, "the_guest_lies": "in the site", "formation_energy_eV": {"rev-vdW-DF2": 2.32, "RPBE": 2.24, "BEEF-vdW": 2.32, "r²SCAN+rVV10": 2.52, "range": "0.28 eV, 12% of their mean size", "signs": "agree"}, "energy_over_that_at_5.8_Å_eV": {"rev-vdW-DF2": 0.04, "RPBE": 0.04, "BEEF-vdW": 0.03, "r²SCAN+rVV10": 0.11, "range": "0.08 eV, of values near zero", "signs": "too near zero to tell"}, "in_rev-vdW-DF2": {"move_off_the_site_Å": 0.07, "height_over_the_clean_face's_outermost_atoms_Å": -2.88, "nearest_neighbours_Å": {"Ru": [2.56, 2.56, 2.56, 2.56, 2.68, 2.68, 2.69, 2.69], "Al": [2.89, 2.89, 2.99, 2.99, 2.99, 2.99]}, "bader_charge_e": -0.1, "largest_move_of_a_film_atom_Å": 0.05, "it_and_its_neighbours_Å": "Ru 0.00 0.00 -2.88; Ru 2.14 0.00 -4.29; Ru 0.00 -2.14 -4.29; Ru -2.14 0.00 -4.29; Ru 0.00 2.14 -4.29; Ru 0.00 2.12 -1.24; Ru -2.12 0.00 -1.24; Ru 2.12 0.00 -1.24; Ru 0.00 -2.12 -1.24; Al 0.00 0.00 0.00; Al 0.00 0.00 -5.77; Al -2.12 2.12 -2.79; Al -2.12 -2.12 -2.79; Al 2.12 2.12 -2.79; Al 2.12 -2.12 -2.79"}}, {"site_under_the_outermost_atoms_Å": 5.8, "the_guest_lies": "in the site", "formation_energy_eV": {"rev-vdW-DF2": 2.28, "RPBE": 2.2, "BEEF-vdW": 2.29, "r²SCAN+rVV10": 2.41, "range": "0.21 eV, 9% of their mean size", "signs": "agree"}, "in_rev-vdW-DF2": {"move_off_the_site_Å": 0.01, "height_over_the_clean_face's_outermost_atoms_Å": -5.79, "nearest_neighbours_Å": {"Ru": [2.59, 2.59, 2.59, 2.59, 2.6, 2.6, 2.6, 2.6], "Al": [2.98, 2.99, 3.0, 3.0, 3.0, 3.0]}, "bader_charge_e": -0.04, "largest_move_of_a_film_atom_Å": 0.05, "it_and_its_neighbours_Å": "Ru 0.00 0.00 -5.79; Ru 0.00 -2.11 -7.28; Ru 2.11 0.00 -7.28; Ru -2.11 0.00 -7.28; Ru 0.00 2.11 -7.28; Ru 0.00 -2.12 -4.28; Ru -2.12 0.00 -4.28; Ru 0.00 2.12 -4.28; Ru 2.12 0.00 -4.28; Al 0.00 0.00 -2.80; Al 0.00 0.00 -8.78; Al 2.12 -2.12 -5.78; Al -2.12 -2.12 -5.78; Al -2.12 2.12 -5.78; Al 2.12 2.12 -5.78"}}], "doubts": ["Some of these results are doubtful; see the notes after them."], "notes_on_the_results": {"doubts": ["The state at 0.0 Å is 0.03 eV lower with spin in rev-vdW-DF2, with a moment of 1.8 μB. Every method's energy includes that gain, and the structure wasn't relaxed with it.", "The state at 2.8 Å is 0.10 eV lower with spin in rev-vdW-DF2, with a moment of 2.1 μB. Every method's energy includes that gain, and the structure wasn't relaxed with it.", "The state at 5.8 Å is 0.11 eV lower with spin in rev-vdW-DF2, with a moment of 2.0 μB. Every method's energy includes that gain, and the structure wasn't relaxed with it."]}, "run_times": ["rev-vdW-DF2 single points on a crystal at several volumes in VASP, 3 runs (1 to 2 atoms): 364 to 379 s each on 16 vCPUs (AMD EPYC).", "RPBE single points on a crystal at several volumes in VASP, 3 runs (1 to 2 atoms): 19 to 45 s each on 16 vCPUs (AMD EPYC).", "BEEF-vdW single points on a crystal at several volumes in VASP, 3 runs (1 to 2 atoms): 347 to 384 s each on 16 vCPUs (AMD EPYC).", "r²SCAN+rVV10 single points on a crystal at several volumes in VASP, 3 runs (1 to 2 atoms): 96 to 132 s each on 16 vCPUs (AMD EPYC).", "a search with the learned potential PET-MAD, 4 runs (72 atoms): 42 to 70 s each on 16 vCPUs (AMD EPYC, Intel Xeon).", "rev-vdW-DF2 relaxation of a slab in VASP, with the learned potential PET-MAD choosing the steps, 5 runs (72 atoms): 925 to 1,344 s each on 16 vCPUs (AMD EPYC, Intel Xeon).", "rev-vdW-DF2 single point on a slab in VASP, with Bader's charges by critic2, 4 runs (72 atoms): 508 to 1,036 s each on 16 vCPUs (AMD EPYC, Intel Xeon).", "RPBE, BEEF-vdW and r²SCAN+rVV10 single points on a slab in VASP, 4 runs (72 atoms): 2,460 to 4,977 s each on 16 vCPUs (AMD EPYC, Intel Xeon).", "rev-vdW-DF2 test for spin in VASP, 4 runs (72 atoms): 2,073 to 3,787 s each on 16 vCPUs (AMD EPYC, Intel Xeon)."]}